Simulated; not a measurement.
{"formula": "CaFeCl6", "space_group": "C2/c", "property": "band gap", "method": {"name": "HSE06, without phonons or spin–orbit coupling", "program": "dft", "known_error": "In our tests on 44 magnetic insulators of 3d metals, HSE06 missed the measured gap, mostly an edge of absorption, by 0.7 eV on average, and was usually too wide."}, "notes": ["Those differ slightly, which adds to the error of any difference between the runs, and can by itself fail a check.", "Whether the gap is direct is judged in the zone of the magnetic cell, which is twice as large as the crystal's primitive cell and folds its bands.", "The remaining notes are on the crystal's structure and ground state.", "r²SCAN+U+rVV10 can choose the wrong magnetic order, or give one to a crystal that really has none."], "structure": {"cell": {"a": 6.799, "b": 11.141, "c": 10.71, "beta": 96.71}, "sites": [["Ca", "4e", 0, 0.1818, 0.25], ["Fe", "4e", 0, 0.8186, 0.25], ["Cl", "8f", 0.1236, 0.01, 0.6105], ["Cl", "8f", 0.1281, 0.3206, 0.6226], ["Cl", "8f", 0.195, 0.3542, 0.1352]], "relaxed_in": "r²SCAN+U+rVV10 (U = 2.5 eV on Fe)", "starting_structure": "a calculated one, made by putting other elements into a structure from the Materials Project or the Crystallography Open Database and relaxing it with the learned potential PET-OMat"}, "values": {"band_gap_eV": 1.56, "gap_type": "indirect", "least_direct_gap_eV": 1.62, "sizes_of_the_largest_moments_within_atomic_spheres_μB": {"Fe": 4.05, "Cl": 0.45}}, "ground_state": {"method": "r²SCAN+U+rVV10", "program": "dft", "energy_above_hull_meV_per_atom": 122, "band_gap_eV": 0.73, "magnetic_order": "antiferromagnetic"}, "notes_on_the_results": {"notes": ["The remaining notes are on the crystal's structure and ground state.", "The crystal's relaxation began in space group P-31c with 16 atoms in the primitive cell, and didn't keep that symmetry."]}, "run_times": {"this_property": ["HSE06 single point with band energies (32 atoms, 12 k-points, bands at 8 k-points, spin-polarised): 3.2 min on 32 vCPUs (Intel Xeon).", "PBEsol+U single point (32 atoms, 4 k-points, spin-polarised): 20 s on 4 vCPUs (Intel Xeon).", "PBEsol+U single point, 5 runs (32 atoms, 4 k-points, spin-polarised): 14 to 18 s each on 16 vCPUs (Intel Xeon), summing to 79 s.", "PBEsol+U search for the lowest filling of the orbitals (32 atoms, 4 k-points, spin-polarised, light settings): 99 s on 4 vCPUs (Intel Xeon).", "HSE06 single point with band energies (32 atoms, 12 k-points, bands at 8 k-points, spin-polarised): 15 min on 32 vCPUs (Intel Xeon).", "Together these used 10 vCPU-hours."]}}